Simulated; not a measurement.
{"formula": "C17H18O3", "space_group": "P-1", "property": "electric field gradients and quadrupole couplings", "method": {"name": "r²SCAN+rVV10", "program": "dft", "known_error": "In our tests on 74 crystals, 83 quadrupole couplings of various elements lay typically 10% from the measured ones, and within 25% four times in five, though small ones can be far off."}, "notes": ["The gradients are for atoms at rest. Vzz is the tensor's principal value of largest size. A coupling is the size of eQVzz/h, for the isotope's tabulated quadrupole moment Q (Stone, IAEA, INDC(NDS)-0833, 2021). A site's number counts its element's sites in the structure's order.", "Our tests had no ²H. Where water or a CH₃, NH₃ or NH₄ group turns, a measured coupling is an average, and can be far smaller.", "The remaining notes are on the crystal's structure and ground state.", "In a crystal of molecules, the gap in r²SCAN+rVV10 was typically 35 to 45% narrower than by G₀W₀ in our tests."], "caution": "Some of these results are doubtful; see the notes after them.", "values": {"sites": {"C1": {"Vzz_1e21_V_per_m2": 2.64, "asymmetry": 0.26}, "C2": {"Vzz_1e21_V_per_m2": 0.84, "asymmetry": 0.99}, "C3": {"Vzz_1e21_V_per_m2": 0.84, "asymmetry": 0.79}, "C4": {"Vzz_1e21_V_per_m2": 3.16, "asymmetry": 0.05}, "C5": {"Vzz_1e21_V_per_m2": 3.94, "asymmetry": 0.35}, "C6": {"Vzz_1e21_V_per_m2": 4.26, "asymmetry": 0.07}, "C7": {"Vzz_1e21_V_per_m2": 1.15, "asymmetry": 0.62}, "C8": {"Vzz_1e21_V_per_m2": 0.91, "asymmetry": 0.62}, "C9": {"Vzz_1e21_V_per_m2": 2.73, "asymmetry": 0.32}, "C10": {"Vzz_1e21_V_per_m2": -3.61, "asymmetry": 0.72}, "C11": {"Vzz_1e21_V_per_m2": 2.42, "asymmetry": 0.73}, "C12": {"Vzz_1e21_V_per_m2": -2.83, "asymmetry": 0.68}, "C13": {"Vzz_1e21_V_per_m2": 2.97, "asymmetry": 0.05}, "C14": {"Vzz_1e21_V_per_m2": 0.82, "asymmetry": 0.16}, "C15": {"Vzz_1e21_V_per_m2": 2.67, "asymmetry": 0.22}, "C16": {"Vzz_1e21_V_per_m2": 3.12, "asymmetry": 0.12}, "C17": {"Vzz_1e21_V_per_m2": 4.63, "asymmetry": 0.1}, "H1": {"Vzz_1e21_V_per_m2": 2.75, "asymmetry": 0.03, "isotope": "2H", "quadrupole_coupling_size_MHz": 0.19, "highest_NQR_line_MHz": 0.144}, "H2": {"Vzz_1e21_V_per_m2": 2.75, "asymmetry": 0.05, "isotope": "2H", "quadrupole_coupling_size_MHz": 0.19, "highest_NQR_line_MHz": 0.145}, "H3": {"Vzz_1e21_V_per_m2": 2.88, "asymmetry": 0.02, "isotope": "2H", "quadrupole_coupling_size_MHz": 0.199, "highest_NQR_line_MHz": 0.15}, "H4": {"Vzz_1e21_V_per_m2": 2.73, "asymmetry": 0.02, "isotope": "2H", "quadrupole_coupling_size_MHz": 0.188, "highest_NQR_line_MHz": 0.142}, "H5": {"Vzz_1e21_V_per_m2": 2.9, "asymmetry": 0.07, "isotope": "2H", "quadrupole_coupling_size_MHz": 0.2, "highest_NQR_line_MHz": 0.154}, "H6": {"Vzz_1e21_V_per_m2": 2.8, "asymmetry": 0.02, "isotope": "2H", "quadrupole_coupling_size_MHz": 0.193, "highest_NQR_line_MHz": 0.146}, "H7": {"Vzz_1e21_V_per_m2": 2.73, "asymmetry": 0.01, "isotope": "2H", "quadrupole_coupling_size_MHz": 0.188, "highest_NQR_line_MHz": 0.142}, "H8": {"Vzz_1e21_V_per_m2": 2.61, "asymmetry": 0.05, "isotope": "2H", "quadrupole_coupling_size_MHz": 0.181, "highest_NQR_line_MHz": 0.137}, "H9": {"Vzz_1e21_V_per_m2": 2.81, "asymmetry": 0.03, "isotope": "2H", "quadrupole_coupling_size_MHz": 0.194, "highest_NQR_line_MHz": 0.147}, "H10": {"Vzz_1e21_V_per_m2": 2.88, "asymmetry": 0.05, "isotope": "2H", "quadrupole_coupling_size_MHz": 0.199, "highest_NQR_line_MHz": 0.152}, "H11": {"Vzz_1e21_V_per_m2": 2.7, "asymmetry": 0.1, "isotope": "2H", "quadrupole_coupling_size_MHz": 0.186, "highest_NQR_line_MHz": 0.144}, "H12": {"Vzz_1e21_V_per_m2": 2.76, "asymmetry": 0.06, "isotope": "2H", "quadrupole_coupling_size_MHz": 0.191, "highest_NQR_line_MHz": 0.146}, "H13": {"Vzz_1e21_V_per_m2": 2.79, "asymmetry": 0.04, "isotope": "2H", "quadrupole_coupling_size_MHz": 0.193, "highest_NQR_line_MHz": 0.146}, "H14": {"Vzz_1e21_V_per_m2": 2.87, "asymmetry": 0.05, "isotope": "2H", "quadrupole_coupling_size_MHz": 0.199, "highest_NQR_line_MHz": 0.152}, "H15": {"Vzz_1e21_V_per_m2": 2.8, "asymmetry": 0.04, "isotope": "2H", "quadrupole_coupling_size_MHz": 0.193, "highest_NQR_line_MHz": 0.147}, "H16": {"Vzz_1e21_V_per_m2": 2.74, "asymmetry": 0.09, "isotope": "2H", "quadrupole_coupling_size_MHz": 0.19, "highest_NQR_line_MHz": 0.147}, "H17": {"Vzz_1e21_V_per_m2": 2.72, "asymmetry": 0.09, "isotope": "2H", "quadrupole_coupling_size_MHz": 0.188, "highest_NQR_line_MHz": 0.145}, "H18": {"Vzz_1e21_V_per_m2": 2.85, "asymmetry": 0.06, "isotope": "2H", "quadrupole_coupling_size_MHz": 0.197, "highest_NQR_line_MHz": 0.15}, "O1": {"Vzz_1e21_V_per_m2": 14.7, "asymmetry": 0.54, "Vzz_axis": "at 37° to its shortest bond (to C)", "isotope": "17O", "quadrupole_coupling_size_MHz": 9.11, "highest_NQR_line_MHz": 2.6}, "O2": {"Vzz_1e21_V_per_m2": -14.0, "asymmetry": 0.11, "Vzz_axis": "at 88° to its shortest bond (to C)", "isotope": "17O", "quadrupole_coupling_size_MHz": 8.67, "highest_NQR_line_MHz": 2.59}, "O3": {"Vzz_1e21_V_per_m2": 17.7, "asymmetry": 0.7, "Vzz_axis": "at 32° to its shortest bond (to C)", "isotope": "17O", "quadrupole_coupling_size_MHz": 10.9, "highest_NQR_line_MHz": 3.04}}}, "structure": {"cell": {"a": 6.182, "b": 9.144, "c": 11.666, "alpha": 87.42, "beta": 88.63, "gamma": 86.6}, "sites": [["C", "2i", 0.0272, 0.252, 0.4312], ["C", "2i", 0.0224, 0.915, 0.1997], ["C", "2i", 0.0643, 0.8701, 0.3262], ["C", "2i", 0.0695, 0.2607, 0.3137], ["C", "2i", 0.0738, 0.5889, 0.154], ["C", "2i", 0.0915, 0.31, 0.9027], ["C", "2i", 0.1436, 0.1949, 0.6314], ["C", "2i", 0.1672, 0.1731, 0.8364], ["C", "2i", 0.1931, 0.2136, 0.5088], ["C", "2i", 0.2078, 0.6608, 0.9795], ["C", "2i", 0.2481, 0.5719, 0.0853], ["C", "2i", 0.2615, 0.2256, 0.7222], ["C", "2i", 0.2785, 0.2296, 0.2707], ["C", "2i", 0.3323, 0.0824, 0.9091], ["C", "2i", 0.4023, 0.1813, 0.464], ["C", "2i", 0.4444, 0.1893, 0.3464], ["C", "2i", 0.4664, 0.4229, 0.6468], ["H", "2i", 0.0261, 0.9684, 0.8088], ["H", "2i", 0.0617, 0.7112, 0.7451], ["H", "2i", 0.0485, 0.5387, 0.2386], ["H", "2i", 0.1046, 0.963, 0.3758], ["H", "2i", 0.1369, 0.7258, 0.5363], ["H", "2i", 0.1665, 0.8968, 0.1451], ["H", "2i", 0.2013, 0.7886, 0.3332], ["H", "2i", 0.2365, 0.3679, 0.9211], ["H", "2i", 0.2549, 0.042, 0.9884], ["H", "2i", 0.3114, 0.2351, 0.179], ["H", "2i", 0.3087, 0.4746, 0.6231], ["H", "2i", 0.3957, 0.5046, 0.1], ["H", "2i", 0.3981, -0.0119, 0.8626], ["H", "2i", 0.3932, 0.8373, 0.6866], ["H", "2i", 0.4658, 0.1481, 0.9316], ["H", "2i", 0.4385, 0.4984, 0.3124], ["H", "2i", 0.4493, 0.6149, 0.4308], ["H", "2i", 0.4699, 0.856, 0.4775], ["O", "2i", 0.008, 0.7314, 0.9886], ["O", "2i", 0.3208, 0.6752, 0.8937], ["O", "2i", 0.4386, 0.305, 0.7294]], "relaxed_in": "r²SCAN+rVV10", "starting_structure": "a measured one from the Crystallography Open Database"}, "ground_state": {"method": "r²SCAN+rVV10", "program": "dft", "energy_above_hull_meV_per_atom": 191, "magnetic_order": "none"}, "notes_on_the_results": {"notes": ["By Löwdin's projections, O1's p orbital along the axis of Vzz holds 1.27 electrons, and the two across it 1.70 each on average; O2's p orbital along the axis of Vzz holds 1.80 electrons, and the two across it 1.48 each on average; O3's p orbital along the axis of Vzz holds 1.25 electrons, and the two across it 1.73 each on average. These counts move charge from anions to cations, so they compare only between sites with like neighbours, and to about 0.03 electron. In our tests such counts followed large changes of a gradient, but not always those of about 10%.", "Where the asymmetry is near 1, Vzz's sign and axis say little."]}, "run_times": {"this_property": ["r²SCAN+rVV10 single point with electric field gradients (76 atoms, 64 k-points): 34 s on 16 vCPUs (Intel Xeon).", "r²SCAN+rVV10 single point (76 atoms, 64 k-points): 34 s on 16 vCPUs (AMD EPYC).", "Together these used 18 vCPU-minutes."]}}